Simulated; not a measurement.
{"formula": "Ga2TiF6", "space_group": "P-3m1", "property": "spin–orbit splittings at the band edges", "method": {"name": "r²SCAN with spin–orbit coupling", "program": "dft", "known_error": "In our tests on 11 semiconductors with no atom heavier than tellurium, r²SCAN's split-off energies were typically 5% under the measured ones (in Carrier and Wei, arXiv:cond-mat/0403409), while its gaps are usually too narrow, and its spin splittings have had only one test against measurement (Sakano et al., arXiv:1205.3005)."}, "notes": ["The bands, and so the gap, were made self-consistent with spin–orbit coupling, with no atom moved.", "The crystal has an inversion, which with time reversal keeps every level twofold, so no band's spins are split.", "The remaining notes are on the crystal's structure and ground state.", "In our tests on five chlorides and bromides, the gap in r²SCAN with a U was up to 1.5 eV too narrow. We have tested no fluoride, whose gap may be several eV too narrow."], "caution": "The crystal's structure or ground state is in some doubt; see the notes after the results.", "structure": {"cell": {"a": 5.381, "c": 5.969}, "sites": [["Ga", "2d", "1/3", "2/3", 0.4153], ["Ti", "1a", 0, 0, 0], ["F", "6i", 0.1635, 0.8365, 0.1825]], "relaxed_in": "r²SCAN+U+rVV10 (U = 1.4 eV on Ti)", "starting_structure": "a calculated one from the Alexandria database"}, "values": {"r²SCAN_gap_without_the_coupling_eV": 0.58, "r²SCAN_gap_with_the_coupling_eV": 0.58, "valence_top_at": "Γ", "conduction_bottom_at": "K", "valence_spin_splitting_meV": 0, "valence_spin_splitting_coefficient_α_eV_Å": 0, "conduction_spin_splitting_meV": 0, "conduction_spin_splitting_coefficient_α_eV_Å": 0}, "ground_state": {"method": "r²SCAN+U+rVV10", "program": "dft", "energy_above_hull_meV_per_atom": 181, "magnetic_order": "none"}, "notes_on_the_results": {"notes": ["Without the coupling, the conduction edge at K has three levels within 117 meV. With it, the second pair of levels there lies 105 meV higher than the first, and the third 135 meV higher. The closest fit to one threefold level has a split-off energy of 41 meV. That doesn't count as a value, since unrelated levels can fit so small an energy by chance.", "Without the coupling, the valence edge isn't a threefold level that lies clear of the other bands, so it gets no split-off energy.", "The remaining notes are on the crystal's structure and ground state.", "The crystal's relaxation moved far from the starting structure."]}, "run_times": {"this_property": ["r²SCAN single point, 2 runs (9 atoms): 5 s (72 k-points) and 7 s (336 k-points) on 4 vCPUs (AMD EPYC).", "r²SCAN single point with band energies, 3 runs (9 atoms, 144 k-points): from 5 s (bands at 17 k-points) to 10 s (bands at 126 k-points) on 4 vCPUs (AMD EPYC), summing to 21 s.", "r²SCAN+SOC single point with band energies (9 atoms, 5×5×5 k-mesh, with a search for the band edges over many further k-points): 6 s on 16 vCPUs (AMD EPYC).", "Together these used 3.8 vCPU-minutes."]}}